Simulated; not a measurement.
{"formula": "Na3GaBr4", "space_group": "Cmmm", "property": "electric field gradients and quadrupole couplings", "method": {"name": "r²SCAN+rVV10", "program": "dft", "known_error": "In our tests on 74 crystals, 83 quadrupole couplings of various elements lay typically 10% from the measured ones, and within 25% four times in five, though small ones can be far off."}, "notes": ["The gradients are for atoms at rest. Vzz is the tensor's principal value of largest size. A coupling is the size of eQVzz/h, for the isotope's tabulated quadrupole moment Q (Stone, IAEA, INDC(NDS)-0833, 2021). A site's number counts its element's sites in the structure's order.", "The remaining notes are on the crystal's structure and ground state.", "The gap of a halide in r²SCAN+rVV10 is typically 25 to 35% too narrow, by our tests."], "structure": {"cell": {"a": 8.517, "b": 12.001, "c": 4.222}, "sites": [["Na", "2a", 0, 0, 0], ["Na", "4f", 0.25, 0.25, 0.5], ["Ga", "2b", 0.5, 0, 0], ["Br", "4h", 0.2378, 0, 0.5], ["Br", "4i", 0, 0.2443, 0]], "relaxed_in": "r²SCAN+rVV10", "starting_structure": "a calculated one from the Alexandria database"}, "values": {"sites": {"Na1": {"Vzz_1e21_V_per_m2": -0.062, "asymmetry": 0.56, "isotope": "23Na", "quadrupole_coupling_size_MHz": 0.156, "highest_NQR_line_MHz": 0.082}, "Na2": {"Vzz_1e21_V_per_m2": -0.089, "asymmetry": 0.8, "isotope": "23Na", "quadrupole_coupling_size_MHz": 0.225, "highest_NQR_line_MHz": 0.124}, "Ga": {"Vzz_1e21_V_per_m2": 0.22, "asymmetry": 0.35, "isotope": "69Ga", "quadrupole_coupling_size_MHz": 0.928, "highest_NQR_line_MHz": 0.473}, "Br1": {"Vzz_1e21_V_per_m2": -1.29, "asymmetry": 0.75, "Vzz_axis": "along b (towards a neighbouring Na)", "isotope": "79Br", "quadrupole_coupling_size_MHz": 9.62, "highest_NQR_line_MHz": 5.24}, "Br2": {"Vzz_1e21_V_per_m2": 1.29, "asymmetry": 0.42, "Vzz_axis": "along b (along its bonds to Ga and Na)", "isotope": "79Br", "quadrupole_coupling_size_MHz": 9.65, "highest_NQR_line_MHz": 4.97}}}, "ground_state": {"method": "r²SCAN+rVV10", "program": "dft", "energy_above_hull_meV_per_atom": 65, "magnetic_order": "none"}, "notes_on_the_results": {"notes": ["By Löwdin's projections, Br1's p orbital along the axis of Vzz holds 1.90 electrons, and the two across it 1.84 each on average; Br2's p orbital along the axis of Vzz holds 1.84 electrons, and the two across it 1.91 each on average. These counts move charge from anions to cations, so they compare only between sites with like neighbours, and to about 0.03 electron. In our tests an imbalance of under 0.2 electron followed the gradient poorly."]}, "run_times": {"this_property": ["r²SCAN+rVV10 single point with electric field gradients (8 atoms, 180 k-points): 15 s on 4 vCPUs (Intel Xeon).", "r²SCAN+rVV10 single point (8 atoms, 180 k-points): 20 s on 4 vCPUs (Intel Xeon).", "Together these used 2.3 vCPU-minutes."]}}